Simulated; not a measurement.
{"formula": "BiCr2TiO8", "space_group": "Cmmm", "property": "magnetic ordering temperature, exchange couplings and magnons", "method": {"name": "r²SCAN linear response, with a classical Monte Carlo", "program": "The DFT code and UppASD 6.0.2"}, "notes": ["The spins are turned slightly, with all the electrons free to relax, and the energy is mapped on E = −Σ J e·e over pairs of unit vectors, so a positive J favours parallel spins.", "The response leaves out the U with which the crystal was relaxed.", "The Curie–Weiss temperature is much rougher than an ordering temperature, and can have the wrong sign where couplings compete.", "A coupling's neighbours are the number of such pairs that an atom of its first site has, on average.", "The values leave out spin–orbit coupling.", "The remaining notes are on the crystal's structure and ground state.", "r²SCAN+U can choose the wrong magnetic order, or give one to a crystal that really has none."], "caution": "Some of these results are doubtful; see the notes after them.", "structure": {"cell": {"a": 6.483, "b": 6.516, "c": 6.18}, "sites": [["Bi", "2a", 0, 0, 0], ["Cr", "4l", 0, 0.5, 0.2622], ["Ti", "2d", 0, 0, 0.5], ["O", "4g", 0.3183, 0, 0], ["O", "4h", 0.3083, 0, 0.5], ["O", "8n", 0, 0.2017, 0.2672]], "relaxed_in": "r²SCAN+U (U = 1 eV on Cr and 1.4 eV on Ti)", "starting_structure": "a calculated one from the Alexandria database"}, "values": {"curie_temperature_K": 211, "mean_field_temperature_K": 385, "curie_weiss_temperature_K": 385, "model_keeps_the_order": true, "magnon_bandwidth_meV": 143, "spin_wave_stiffness_meV_Å2": 139, "exchange_stiffness_pJ_per_m": 2.1, "mean_spins_with_what_they_induce_μB": {"Cr": 2.5}, "chief_couplings": [{"pair": "Cr–Cr", "distance_Å": 2.94, "neighbours": 1, "J_meV": 51.8}, {"pair": "Cr–Cr", "distance_Å": 3.24, "neighbours": 1, "J_meV": 17.6}, {"pair": "Cr–Cr", "distance_Å": 4.6, "neighbours": 4, "J_meV": 3.4}, {"pair": "Cr–Cr", "distance_Å": 5.46, "neighbours": 4, "J_meV": 5.4}, {"pair": "Cr–Cr", "distance_Å": 5.62, "neighbours": 4, "J_meV": -0.44}, {"pair": "Cr–Cr", "distance_Å": 6.18, "neighbours": 2, "J_meV": -1.3}]}, "ground_state": {"method": "r²SCAN+U", "program": "dft", "energy_above_hull_meV_per_atom": 112, "magnetic_order": "ferromagnetic"}, "notes_on_the_results": {"notes": ["An oxide or a halide without a gap is often a false metal, whose couplings can be far from the real crystal's.", "In this calculation it is a metal. The moment on Ti (0.12 μB) counts as induced, and not as a spin. Induced moments are by Hirshfeld's partitioning.", "All of one atom's couplings add up to: Cr +99.6 meV. The model fades them out between 12 and 24 Å, and each sum is of the faded ones, though the chief couplings are given whole.", "In the model this order is stable against every small turn, so no spiral, canting or other order lies lower.", "The magnons are from linear spin-wave theory without anisotropy. The higher magnons would be broadened by the electrons' spin flips.", "The response is on a k-mesh of 864 points, with a smearing of 0.1 eV.", "A metal's distant couplings converge slowly. In our test on 142 metals of up to 16 atoms, by the force theorem, a k-mesh 1.5 times as fine, with the couplings faded out by 36 Å, changed the mean-field temperature by a median 1%. It changed those stiffnesses and magnon speeds that we would give as values by a median 3%, and one in ten by over 14%, and it reversed the order's stability against small turns in 9 of the metals.", "The remaining notes are on the crystal's structure and ground state.", "The crystal comes out as a metal with its U, which suits insulators: a U favours moments, and an order of charges or orbitals that would open a gap can be missed."]}, "run_times": {"this_property": ["r²SCAN single point (12 atoms, 108 k-points, spin-polarised, light settings): 20 s on 4 vCPUs (AMD EPYC).", "r²SCAN single point with exchange couplings (12 atoms, 864 k-points, spin-polarised): 10 min on 8 vCPUs (Intel Xeon).", "UppASD, classical Heisenberg Monte Carlo temperature scan with the model's ground state and spin waves (2 spins and 898 couplings per cell, supercells of some thousands of spins): 6.0 min on 2 vCPUs (AMD EPYC).", "Together these used 96 vCPU-minutes."]}}